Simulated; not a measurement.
{"formula": "C10H11Cl2NO2", "space_group": "Pc", "property": "orbital make-up of the electronic states", "method": {"name": "r²SCAN+rVV10, with Löwdin's projections of the states", "program": "our DFT code", "known_error": "In our tests on 61 crystals, our DFT code and VASP agreed within 0.05 eV on a centre and 1 point on a share nine times in ten, but another choice of orbitals often changes a share by 10 to 60% of itself, and typically moves a centre by 0.1 eV, or by 0.3 for an early metal's d and 0.7 for a metal's p."}, "notes": ["Our DFT code projects the states on free atoms' orbitals, made orthogonal by Löwdin's method, and our own script averages over energy, so counts and shares are approximate.", "A shell's centre is the mean energy of the middle 80% of its filled states, over all its element's atoms, and its marks are the means around their 10% and 90% points. Its count includes its share of the bonds, so a formally empty shell has one too.", "What a shell has below the lowest energy that is counted, as in the 2s bands of N, O and F, is left out, so its count can be short.", "Energies are from the valence-band top, and states are counted down to −12 eV. A shell may have gaps between its marks, so its centre is a mean and needn't be a level. Weight in a distant band can pull a mark far out, and the centre too.", "The shares of the highest filled and the lowest empty state are means over any states that are degenerate with them. Those within 0.3 eV can differ, since a flatter band nearby can outweigh that state.", "The rest of the states lies in shells that aren't named, such as most elements' outer s, or in no orbital, as between the atoms.", "The remaining notes are on the crystal's structure and ground state.", "In a crystal of molecules, the gap in r²SCAN+rVV10 was typically 35 to 45% narrower than by G₀W₀ in our tests."], "values": {"filled_shells": {"C 2p": {"electrons_per_atom": 2.8, "centre_eV": -4.6, "lower_mark_eV": -8.5, "upper_mark_eV": -1.1}, "H 1s": {"electrons_per_atom": 0.7, "centre_eV": -5.01, "lower_mark_eV": -9.9, "upper_mark_eV": -2.3}, "O 2p": {"electrons_per_atom": 4.3, "centre_eV": -3.92, "lower_mark_eV": -8.6, "upper_mark_eV": -1.5}, "N 2p": {"electrons_per_atom": 1.8, "centre_eV": -8.08, "lower_mark_eV": -9.2, "upper_mark_eV": -6.4}, "Cl 3p": {"electrons_per_atom": 5.1, "centre_eV": -2.32, "lower_mark_eV": -5.3, "upper_mark_eV": -1.2}}, "shares_within_0.3_eV_of_the_valence_band_top_percent": {"C 2p": 80, "Cl 3p": 10, "H 1s": 8, "O 2p": 2, "the rest": 1}, "shares_within_0.3_eV_of_the_conduction_band_bottom_percent": {"O 2p": 51, "N 2p": 36, "C 2p": 9, "the rest": 3}, "shares_of_the_highest_filled_state_percent": {"C 2p": 80, "Cl 3p": 9, "H 1s": 8, "O 2p": 2, "the rest": 1}, "shares_of_the_lowest_empty_state_percent": {"O 2p": 50, "N 2p": 35, "C 2p": 9, "Cl 3p": 1, "H 1s": 1, "the rest": 4}}, "structure": {"cell": {"a": 8.458, "b": 4.174, "c": 15.308, "beta": 106.71}, "sites": [["C", "2a", 0, 0.0004, 0], ["C", "2a", 0.0081, 0.0725, 0.0906], ["C", "2a", 0.1254, 0.2042, 0.4753], ["C", "2a", 0.1461, 0.0458, 0.6685], ["C", "2a", 0.6046, 0.4156, 0.8652], ["C", "2a", 0.6055, 0.4455, 0.5532], ["C", "2a", 0.7412, 0.2974, 0.9444], ["C", "2a", 0.742, 0.3639, 0.0345], ["C", "2a", 0.8681, 0.1136, 0.9296], ["C", "2a", 0.875, 0.2462, 0.1037], ["H", "2a", 0.0665, 0.3832, 0.4248], ["H", "2a", 0.1262, 0.0091, 0.7346], ["H", "2a", 0.1731, 0.2973, 0.6618], ["H", "2a", 0.2126, 0.3194, 0.5329], ["H", "2a", 0.4834, 0.3538, 0.8723], ["H", "2a", 0.4967, 0.4033, 0.0457], ["H", "2a", 0.6071, 0.3233, 0.3598], ["H", "2a", 0.5686, 0.2519, 0.5037], ["H", "2a", 0.6149, 0.3154, 0.8014], ["H", "2a", 0.6384, 0.3403, 0.6211], ["H", "2a", 0.8642, 0.0548, 0.86], ["O", "2a", 0.7526, 0.1683, 0.2179], ["O", "2a", 0.9746, 0.4574, 0.2499], ["N", "2a", 0.8677, 0.2948, 0.1976], ["Cl", "2a", 0.2502, 0.0285, 0.9192], ["Cl", "2a", 0.3384, 0.1607, 0.1744]], "relaxed_in": "r²SCAN+rVV10", "starting_structure": "a measured one from the Crystallography Open Database"}, "ground_state": {"method": "r²SCAN+rVV10", "program": "our DFT code", "energy_above_hull_meV_per_atom": 353, "magnetic_order": "none"}, "notes_on_the_results": {"notes": ["The remaining notes are on the crystal's structure and ground state.", "Its volume ends 9% smaller and its cell's b ends 8% shorter than in the measured structure from which it began. The calculation leaves out thermal and zero-point expansion."]}, "run_times": {"this_property": ["Our DFT code, r²SCAN+rVV10 single point with density of states (52 atoms, 54 k-points, 364-point k-mesh for the density of states): 2.2 min on 16 vCPUs (AMD EPYC)."]}}